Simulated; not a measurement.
{"formula": "ZnSiO3", "space_group": "C2/c", "property": "Seebeck coefficient against doping and temperature", "of": {"carriers": "holes"}, "method": {"name": "Boltzmann equation at a constant relaxation time, on r²SCAN's bands with spin–orbit coupling", "program": "The DFT code and BoltzTraP2 26.3.1", "known_error": "In our only tests with gaps over 1 eV in r²SCAN, on three oxides and TiCoSb, whose gaps reach 2.2 eV, it fell short of all 14 measured coefficients, typically by a third."}, "notes": ["BoltzTraP2 interpolated the bands from 155 k-points that symmetry leaves distinct, and misses further points near the edges by about 3 meV.", "Each mass is that of one parabolic band with as many holes and the same conductivity or Seebeck coefficient.", "The values without an axis are for grains of all orientations side by side. In so low a symmetry the axes are the conductivity's principal ones, which are found anew at each doping and temperature.", "While one sign of carrier conducts, the coefficient depends on how the relaxation time changes with energy, and not on its length. The second set of values has scattering in proportion to the density of states, which in doped crystals missed measurements by more, nearly always falling short, and sometimes had the wrong sign.", "Doping only moves the Fermi level in the static crystal's bands, which is crude at 10²¹ per cm³. Phonon drag and polarons are left out, and whether the crystal can be so doped or so heated isn't calculated.", "The remaining notes are on the crystal's structure and ground state.", "The measured crystal that matches it was made under high pressure, and may be only metastable at normal pressure.", "The gap in r²SCAN is typically 20 to 30% too narrow, by our tests."], "caution": "Some of these results are doubtful; see the notes after them.", "structure": {"cell": {"a": 9.8, "b": 9.205, "c": 5.294, "beta": 111.73}, "sites": [["Zn", "4e", 0, 0.109, 0.25], ["Zn", "4e", 0, 0.7661, 0.25], ["Si", "8f", 0.1976, 0.4154, 0.2334], ["O", "8f", 0.1207, 0.2606, 0.1253], ["O", "8f", 0.1231, 0.0865, 0.644], ["O", "8f", 0.1448, 0.4735, 0.4737]], "relaxed_in": "r²SCAN", "starting_structure": "a measured one from the Crystallography Open Database"}, "values": {"net_doping_per_cm3": [1e+18, 1e+19, 1e+20, 1e+21], "seebeck_coefficient_microvolt_per_K": {"300 K": [697, 499, 308, 150], "600 K": [813, 615, 418, 227], "900 K": [861, 663, 465, 269]}, "seebeck_coefficient_with_scattering_by_density_of_states_microvolt_per_K": {"300 K": [595, 397, 204, 36], "600 K": [724, 526, 328, 145], "900 K": [795, 596, 399, 209]}, "seebeck_coefficient_by_axis_microvolt_per_K": {"best conducting": {"300 K": [692, 495, 304, 154], "600 K": [819, 620, 423, 233], "900 K": [861, 663, 464, 268]}, "second": {"300 K": [682, 484, 292, 134], "600 K": [799, 600, 403, 214], "900 K": [854, 656, 458, 263]}, "third": {"300 K": [736, 538, 344, 169], "600 K": [825, 627, 429, 235], "900 K": [870, 672, 474, 278]}}, "conductivity_over_relaxation_time_1e18_per_ohm_m_s": {"300 K": [0.0065, 0.065, 0.62, 4.7], "600 K": [0.0034, 0.034, 0.34, 3.0], "900 K": [0.0025, 0.025, 0.25, 2.3]}, "conductivity_over_relaxation_time_by_axis_1e18_per_ohm_m_s": {"best conducting": {"300 K": [0.0081, 0.081, 0.77, 5.8], "600 K": [0.0043, 0.043, 0.43, 3.9], "900 K": [0.0032, 0.032, 0.32, 3.0]}, "second": {"300 K": [0.0076, 0.076, 0.72, 5.0], "600 K": [0.0035, 0.035, 0.34, 3.0], "900 K": [0.0024, 0.024, 0.24, 2.2]}, "third": {"300 K": [0.0038, 0.038, 0.38, 3.3], "600 K": [0.0024, 0.024, 0.24, 2.2], "900 K": [0.0019, 0.019, 0.18, 1.8]}}, "fermi_level_below_the_valence_band_top_eV": {"300 K": [-0.14, -0.08, -0.02, 0.05], "600 K": [-0.37, -0.25, -0.13, -0.01], "900 K": [-0.62, -0.44, -0.26, -0.07]}, "conductivity_mass_in_electron_masses": {"300 K": [4.3, 4.3, 4.5, 6.0], "600 K": [8.3, 8.3, 8.4, 9.3], "900 K": [11, 11, 11, 12]}, "seebeck_mass_in_electron_masses": {"300 K": [4.8, 4.8, 5.0, 6.1], "600 K": [6.0, 6.0, 6.0, 6.1], "900 K": [5.7, 5.7, 5.7, 5.7]}, "highest_power_factor_over_relaxation_time_1e10_W_per_m_K2_s": {"300 K": 11, "600 K": 16, "900 K": 17}, "doping_at_that_power_factor_per_cm3": {"300 K": 1e+21, "600 K": 1e+21, "900 K": 1e+21}, "seebeck_coefficient_at_that_power_factor_microvolt_per_K": {"300 K": 152, "600 K": 227, "900 K": 269}, "gap_of_these_bands_eV": 4.21}, "ground_state": {"method": "r²SCAN", "program": "dft", "energy_above_hull_meV_per_atom": 28, "magnetic_order": "none"}, "notes_on_the_results": {"notes": ["The bands have a gap of 4.21 eV, against a gap of 4.21 eV without spin–orbit coupling.", "Within 0.3 eV of their top, the valence bands have maxima at the zone-boundary point k = (0, 1, 0) (one valley), at the zone-boundary point k = (0, 0, 0.5) (one valley, 0.07 eV lower), at the zone-boundary point k = (0, 0, 0.5) (one valley, 0.11 eV lower), at the zone-boundary point k = (0, 1, 0) (one valley, 0.21 eV lower) and further off at other points. Here k is in the reciprocal axes of the conventional cell. Valleys with a barrier of under 15 meV between them count as one.", "The highest power factor is sought among the dopings of 10¹⁷ to 10²¹ per cm³ that give the coefficient the carriers' own sign, and leave the Fermi level within 0.5 eV of the gap. At 600 and 900 K it is still rising at one of those limits."]}, "run_times": {"this_property": ["r²SCAN+SOC single point with band energies, 3 runs (20 atoms, 45 k-points): from 66 s (bands at 41 k-points) to 98 s (bands at 100 k-points) on 16 vCPUs (AMD EPYC), summing to 4.1 min.", "BoltzTraP2, band interpolation and Boltzmann transport (20 atoms, 12 bands, 155 irreducible k-points): 7 s on 4 vCPUs (AMD EPYC).", "BoltzTraP2, band interpolation and search for valleys (20 atoms, 12 bands, 155 irreducible k-points): 4 s on 4 vCPUs (AMD EPYC).", "Together these used 67 vCPU-minutes."]}}